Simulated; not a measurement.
{"material": "amorphous Ga₃₁In₂₉Sn₂₁Zn₁₉ oxide", "nominal_atomic_percent": {"Ga": 12.35, "In": 11.55, "O": 60.16, "Sn": 8.37, "Zn": 7.57}, "how_its_cells_were_made": "The learned potential PET-MAD-S 1.6 cooled 6 melts of about 100 atoms (starting temperature 3400 to 4200 K) at 75 to 92 K/ps, with its pressure corrected to DFT's, to 45% of their starting temperature, and then to 300 K in a few ps. VASP, in r²SCAN+rVV10 without spin, then relaxed each glass's atoms and volume at 0 K. Springs kept the hot anions from pairing. So fast a quench leaves more disorder than a real glass has, and the composition may really crystallise or unmix.", "cell": "Number 5 of 6. One cell's values scatter about the glass's.", "atoms_in_the_cell": {"Ga": 12, "In": 12, "O": 60, "Sn": 8, "Zn": 8}, "structure": {"method": "A learned potential's quench, last relaxed in r²SCAN+rVV10 by our DFT code.", "cubic_cell_side_angstrom": 10.82, "positions_angstrom": {"Ga": [[3.28, 5.92, 8.37], [2.16, 9.04, 7.45], [6.38, 2.85, 1.39], [2.03, 0.17, 10.2], [9.95, 2.56, 1.81], [8.66, 5.16, 1.74], [6.73, 8.6, 1.59], [10.21, 10.29, 8.73], [5.72, 10.69, 7.44], [1.04, 2.42, 4.65], [4.82, 0.2, 1.0], [1.7, 3.61, 7.9]], "In": [[8.95, 4.37, 4.83], [9.2, 6.96, 7.29], [4.24, 5.78, 1.19], [1.4, 8.25, 1.94], [6.13, 6.62, 3.78], [6.24, 9.88, 4.32], [5.8, 4.48, 6.45], [4.51, 2.64, 9.58], [7.3, 9.03, 9.33], [9.38, 7.6, 3.95], [9.85, 10.16, 1.0], [1.42, 6.06, 5.38]], "O": [[4.52, 5.28, 3.34], [0.76, 0.54, 4.32], [10.09, 5.94, 5.58], [5.85, 9.01, 10.78], [6.85, 6.24, 5.75], [1.79, 8.03, 5.94], [8.12, 3.38, 1.49], [9.86, 0.25, 7.15], [8.34, 8.69, 0.52], [7.97, 6.0, 0.16], [5.84, 10.17, 2.27], [9.36, 8.42, 5.85], [0.28, 8.53, 0.17], [5.62, 4.02, 8.43], [10.35, 9.1, 2.88], [2.53, 1.86, 9.78], [1.84, 5.32, 7.23], [7.99, 3.56, 9.49], [6.81, 9.34, 6.47], [5.49, 4.17, 0.37], [4.93, 8.2, 4.9], [4.36, 3.28, 5.63], [2.71, 7.73, 8.69], [5.74, 2.64, 3.1], [2.66, 4.37, 1.47], [4.45, 6.13, 6.95], [0.08, 3.09, 8.49], [0.96, 2.45, 2.6], [0.01, 3.64, 0.51], [5.46, 0.62, 5.59], [1.16, 6.61, 3.32], [9.96, 4.13, 2.98], [5.1, 8.97, 8.25], [7.15, 0.16, 8.57], [1.91, 4.2, 4.24], [5.92, 1.52, 0.11], [7.99, 0.32, 4.6], [1.85, 2.29, 6.57], [7.17, 6.91, 8.35], [3.62, 10.18, 10.58], [10.27, 6.14, 1.36], [9.47, 0.48, 10.07], [1.08, 0.08, 0.95], [10.01, 6.0, 8.99], [2.92, 4.25, 9.22], [10.21, 2.81, 5.35], [3.02, 1.68, 4.21], [9.24, 0.94, 2.15], [7.45, 8.41, 3.39], [5.85, 6.99, 1.78], [3.03, 7.46, 0.82], [1.25, 10.13, 8.72], [3.58, 1.4, 1.65], [7.37, 3.4, 5.66], [9.33, 8.62, 8.8], [8.13, 5.84, 3.39], [4.77, 6.34, 9.82], [3.15, 10.23, 6.39], [4.56, 1.27, 7.96], [2.67, 9.56, 3.0]], "Sn": [[2.02, 0.63, 2.67], [9.68, 7.22, 10.54], [3.61, 1.39, 6.18], [6.65, 5.18, 9.7], [5.75, 7.63, 6.8], [3.9, 3.44, 3.66], [0.93, 4.8, 2.38], [4.09, 8.29, 10.08]], "Zn": [[3.06, 9.0, 4.79], [10.28, 2.04, 7.06], [7.87, 1.64, 9.58], [9.79, 0.13, 3.87], [1.85, 3.23, 0.05], [8.58, 10.13, 6.2], [6.81, 1.89, 4.66], [9.82, 4.12, 9.66]]}}, "density": {"method": "The volume that VASP's r²SCAN+rVV10 gave after the learned potential's quench.", "known_error": "It was 4% from the measured density (root mean square) in 45 oxide glasses and dense films.", "g_per_cm3": 6.09}, "thermal_conductivity": {"method": "Calculated by the harmonic theory of Allen and Feldman, in r²SCAN+rVV10 without spin, by our plane-wave PAW DFT code. That relaxed the cell's atoms again at its volume, to 0.003 eV/Å, and found its force constants by perturbation theory, at 500 eV and Γ. They were interpolated to 4×4×4 wavevectors, with the long-ranged forces of the Born charges. A mode's diffusivity sums its couplings to the others by the heat flux, and we gave that sum's delta function a Gaussian's standard deviation of 1 meV, which is four spacings of the lower half of the modes. The modes have Bose–Einstein statistics, and the structure is frozen at every temperature. Anharmonicity, the long free paths of sound waves, any electrons' heat and a film's interfaces are left out.", "known_error": "It usually reads low, and it failed its check on films. For about 55 bulk oxide glasses at room temperature, it gave a median 0.8 of the measured value, and 0.65 to 1.1 for eight in ten. About a quarter of those were measured as diffusivities, which we multiplied by our own heat capacities. For 19 oxide and nitride films the median was 0.8 too, but that range was 0.5 to 1.6, and it predicted the changes between one laboratory's films no better than assuming none. In–Zn and In–Ga–Zn oxides read 0.45 to 0.75, and no oxide of Hf or Zr could be checked. Other temperatures are nearly unchecked, and the cold values can be much lower still, as Si₃N₄'s was at 100 K.", "at_300_k_w_per_m_k": 0.77, "along_x_y_and_z_at_300_k_w_per_m_k": [0.697, 0.793, 0.82], "by_temperature_w_per_m_k": {"100 K": 0.441, "150 K": 0.574, "200 K": 0.664, "250 K": 0.726, "300 K": 0.77, "400 K": 0.823, "500 K": 0.852, "600 K": 0.869}}, "dielectric_response": {"method": "Perturbation theory in r²SCAN+rVV10 by our DFT code, on a shifted 2×2×2 mesh, with the ions' part from the harmonic modes at Γ. One soft mode can dominate that part in a cell.", "known_error": "These weren't themselves checked against measurements. In 356 oxide cells both constants were a median 2% above those of a method in VASP, whose static constant erred by about 25% against measured oxides. That one was 1.6 to 1.8 times too high for five of nine films with much La or Zr, and only 0.4 to 0.6 of the four highest measured constants, those of Nb₂O₅, SrTa₂O₆, LaLuO₃ and a bismuth borate.", "electronic_dielectric_constant": 4.1, "static_dielectric_constant": 13.1, "mean_born_charges_e": {"Ga": 2.98, "In": 3.23, "O": -2.06, "Sn": 4.0, "Zn": 2.15}}, "run_times": ["r²SCAN+rVV10 relaxation, perturbation theory with a field and Allen–Feldman sums in our DFT code (100 atoms): 707 s on 16 vCPUs (AMD EPYC)."]}